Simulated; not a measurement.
{"formula": "SrScAu2Ga2", "space_group": "P-3m1", "property": "optical response and colour of a metal", "method": {"name": "r²SCAN", "program": "dft", "known_error": "In our tests on 21 metals, its reflectance near 633 nm missed the measured one by 4 percentage points in the median, but by 19 to 28 in copper, TiN and AuAl₂, and in an earlier test by 38 in VN."}, "notes": ["The spectrum is that of independent particles, without local fields or spin–orbit coupling. The free electrons' damping isn't calculated, but taken as 0.1 eV. The transitions between bands are smeared by 0.1 eV, and their lifetimes, which would smooth peaks and dips, are left out.", "A reflectance is a flat surface's at normal incidence, and the colour is that of its mirror reflection in daylight. They and ε are means over polarisations. The film is free-standing and has that mean ε, and the sunlight is AM1.5G. The sphere is far smaller than the wavelength, and a value for a range is a mean over photon energy. The dip is the lowest clear local minimum from 390 to 750 nm, and its place is only rough.", "r²SCAN puts the filled d bands of Au too high, so any transitions from them begin too low, in a true metal by some tenths of an eV.", "The lowest plasmon is taken as the first energy at which ε₁ rises through zero with an ε₂ under 2, or under 5 if that zero is sharp. The strongest peak of energy loss can lie far higher. Over 8 eV ε₁ often grazes zero, so the plasmon can be many eV wide, and another zero could have counted. Its energy hasn't been tested against measurement."], "values": {"unscreened_plasma_energy_of_free_electrons_eV": 4.15, "least_unscreened_plasma_energy_over_polarisations_eV": 2.8, "polarisation_of_plasmon_and_onset": "across c", "lowest_plasmon_eV": 12.37, "interband_onset_eV": null, "reflectance_percent": {"450 nm": 44, "550 nm": 51, "633 nm": 51, "650 nm": 52}, "permittivity_at_633_nm": {"ε1": 2.5, "ε2": 18}, "dip_in_reflectance": {"wavelength_nm": 450, "reflectance_percent": 44}, "interband_ε2": {"0.5 eV": 23, "0.75 eV": 12, "1 eV": 14, "1.25 eV": 10, "1.5 eV": 12, "2 eV": 18, "3 eV": 13, "5 eV": 6.6}, "colour_CIELAB": {"L*": 76, "a*": -2, "b*": 5, "C*": 6}, "sunlight_absorbed_by_an_opaque_piece_percent": 49, "daylight_through_a_10_nm_film_percent": 26, "width_of_hyperbolic_range_eV": 0.0, "absorption_of_a_small_sphere_in_water_um2_per_um3": {"400 to 700 nm": 16, "700 to 1350 nm": 5.8}, "mean_interband_ε2_from_800_to_2500_nm": 13}, "structure": {"cell": {"a": 4.494, "c": 7.421}, "sites": [["Sr", "1a", 0, 0, 0], ["Sc", "1b", 0, 0, 0.5], ["Au", "2d", "1/3", "2/3", 0.3091], ["Ga", "2d", "1/3", "2/3", 0.6944]], "relaxed_in": "r²SCAN", "starting_structure": "a calculated one from the Alexandria database"}, "ground_state": {"method": "r²SCAN", "program": "dft", "energy_above_hull_meV_per_atom": 0, "magnetic_order": "none"}, "notes_on_the_results": {"notes": ["The free electrons' plasma energy is 4.15 eV (4.7 across c and 2.8 along c). The plasmon is given for light polarised across c, where the crystal conducts best. That polarisation's ε₁ first rises through zero at 1.36 eV, but with an ε₂ of 11 that is too damped to count as a plasmon. The lowest zero that is sharp, or has little loss, is the plasmon at 12.37 eV.", "Up to 8 eV, the mean ε₂ of the transitions between bands has a local peak of 23 at 1.8 eV. For light polarised across c, the ε₂ of the transitions between bands is already over 1 at 0.3 eV, the lowest energy that is looked at, so no onset is given. A clear window, in which it stays under 1 just above the plasmon, is looked for only where the plasmon lies under 5 eV.", "At 633 nm, by axis, ε is −0.38 + 18i across c and 8.1 + 18i along c. Depending on the polarisation, it reflects 53% across c and 47% along c, a contrast of 5 points by the unrounded values.", "The absorption of a small sphere of it in water has no strong, clear peak between 0.5 and 5 eV, but rises to 56 μm² per μm³ by 5 eV. The sphere's plasmon needs ε₁ near −3.5 and a small ε₂.", "From 0.62 eV to 1.35 eV, ε₁ is negative for one polarisation and positive for another, and that is the widest of several such stretches. But to count as hyperbolic it has to be larger in size than ε₂ in both, and no such range is 0.05 eV wide. Within that stretch it comes nearest at 0.79 eV, where ε is −16 + 21i across c and 5.7 + 7.5i along c."]}, "run_times": {"this_property": ["r²SCAN single point with independent-particle optics (6 atoms, 576 k-points, 92 bands, k·p interpolation between the k-points): 69 s on 4 vCPUs (AMD EPYC)."]}}